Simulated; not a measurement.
{"material": "amorphous Hf₈₁Ba₁₉ oxide", "nominal_atomic_percent": {"Ba": 6.76, "Hf": 28.83, "O": 64.41}, "how_its_cells_were_made": "The learned potential PET-MAD-S 1.6 cooled 6 melts of about 101 atoms (starting temperature 4100 to 4500 K) at 90 to 99 K/ps, with its pressure corrected to DFT's, to 45% of their starting temperature, and then to 300 K in a few ps. VASP, in r²SCAN+rVV10 without spin, then relaxed each glass's atoms and volume at 0 K. Springs kept the hot anions from pairing. So fast a quench leaves more disorder than a real glass has, and the composition may really crystallise or unmix.", "cell": "Number 6 of 6. One cell's values scatter about the glass's.", "atoms_in_the_cell": {"Ba": 7, "Hf": 29, "O": 65}, "structure": {"method": "A learned potential's quench, last relaxed in r²SCAN+rVV10 by our DFT code.", "cubic_cell_side_angstrom": 11.204, "positions_angstrom": {"Ba": [[1.96, 10.67, 10.3], [8.9, 7.73, 9.07], [8.6, 9.51, 5.22], [4.71, 7.71, 3.88], [5.79, 9.9, 0.04], [5.25, 4.0, 4.63], [8.78, 0.71, 10.0]], "Hf": [[2.45, 5.59, 6.84], [1.58, 2.84, 5.07], [9.89, 7.1, 2.61], [9.2, 10.04, 1.44], [0.08, 0.15, 7.18], [10.02, 4.46, 0.24], [1.15, 6.06, 9.71], [3.35, 1.13, 2.58], [1.26, 6.29, 3.85], [7.32, 1.81, 2.53], [10.31, 5.16, 6.89], [5.58, 9.3, 7.49], [6.87, 5.25, 1.5], [4.41, 2.16, 10.48], [11.2, 1.46, 2.04], [8.31, 2.09, 5.88], [2.15, 4.09, 1.37], [3.08, 1.75, 7.48], [1.75, 7.76, 1.0], [9.76, 3.81, 3.55], [7.35, 4.09, 9.05], [5.66, 0.31, 4.9], [0.22, 8.11, 6.36], [2.95, 10.35, 5.83], [0.6, 9.71, 3.37], [6.08, 1.25, 8.13], [4.36, 6.75, 10.52], [0.55, 2.76, 9.2], [5.48, 6.18, 7.66]], "O": [[6.42, 3.36, 1.68], [3.95, 10.59, 4.01], [4.16, 0.77, 0.8], [3.22, 5.97, 8.7], [2.71, 2.92, 3.35], [1.93, 7.2, 5.53], [4.63, 2.68, 8.34], [10.48, 6.11, 10.46], [6.25, 1.86, 6.11], [6.58, 4.67, 7.19], [2.08, 8.25, 3.01], [2.77, 1.23, 5.42], [10.86, 8.06, 4.25], [5.79, 5.43, 9.53], [3.0, 3.6, 6.49], [3.83, 8.8, 6.6], [6.96, 10.6, 8.24], [9.77, 7.03, 6.43], [0.02, 3.76, 1.92], [0.99, 4.17, 10.73], [6.72, 7.68, 7.19], [7.59, 0.61, 4.33], [0.47, 6.36, 1.87], [9.64, 3.67, 5.77], [9.98, 2.96, 10.14], [6.44, 2.31, 10.0], [10.59, 0.21, 0.63], [4.26, 5.99, 6.07], [0.67, 4.49, 8.15], [2.74, 5.44, 2.93], [6.35, 5.84, 3.28], [7.6, 0.14, 1.44], [5.75, 6.72, 0.69], [8.51, 9.38, 10.94], [7.89, 3.16, 4.08], [9.01, 5.03, 8.3], [0.91, 2.12, 7.05], [2.53, 6.04, 0.17], [3.58, 8.44, 0.42], [2.12, 11.01, 7.62], [9.57, 0.63, 6.28], [0.95, 10.01, 5.44], [11.02, 8.79, 1.64], [4.61, 0.17, 6.8], [10.21, 10.9, 3.18], [4.66, 0.3, 9.44], [5.05, 8.11, 9.15], [1.06, 4.81, 5.4], [10.39, 5.67, 4.02], [1.14, 8.03, 10.31], [8.49, 8.51, 2.64], [2.43, 2.04, 9.47], [11.12, 2.32, 4.05], [7.92, 2.32, 7.92], [9.23, 2.38, 2.0], [8.04, 4.73, 10.89], [6.15, 9.65, 5.45], [11.13, 0.77, 9.03], [3.83, 3.69, 0.43], [1.61, 0.09, 2.74], [5.29, 1.52, 3.29], [1.78, 2.0, 1.17], [8.94, 5.36, 1.97], [10.6, 9.47, 7.57], [0.79, 6.8, 7.76]]}}, "density": {"method": "The volume that VASP's r²SCAN+rVV10 gave after the learned potential's quench.", "known_error": "It was 4% from the measured density (root mean square) in 45 oxide glasses and dense films.", "g_per_cm3": 8.47}, "thermal_conductivity": {"method": "Calculated by the harmonic theory of Allen and Feldman, in r²SCAN+rVV10 without spin, by our plane-wave PAW DFT code. That relaxed the cell's atoms again at its volume, to 0.003 eV/Å, and found its force constants by perturbation theory, at 500 eV and Γ. They were interpolated to 4×4×4 wavevectors, with the long-ranged forces of the Born charges. A mode's diffusivity sums its couplings to the others by the heat flux, and we gave that sum's delta function a Gaussian's standard deviation of 1.1 meV, which is four spacings of the lower half of the modes. The modes have Bose–Einstein statistics, and the structure is frozen at every temperature. Anharmonicity, the long free paths of sound waves, any electrons' heat and a film's interfaces are left out.", "known_error": "It usually reads low, and it failed its check on films. For about 55 bulk oxide glasses at room temperature, it gave a median 0.8 of the measured value, and 0.65 to 1.1 for eight in ten. About a quarter of those were measured as diffusivities, which we multiplied by our own heat capacities. For 19 oxide and nitride films the median was 0.8 too, but that range was 0.5 to 1.6, and it predicted the changes between one laboratory's films no better than assuming none. In–Zn and In–Ga–Zn oxides read 0.45 to 0.75, and no oxide of Hf or Zr could be checked. Other temperatures are nearly unchecked, and the cold values can be much lower still, as Si₃N₄'s was at 100 K.", "at_300_k_w_per_m_k": 0.66, "along_x_y_and_z_at_300_k_w_per_m_k": [0.646, 0.675, 0.659], "by_temperature_w_per_m_k": {"100 K": 0.339, "150 K": 0.456, "200 K": 0.546, "250 K": 0.612, "300 K": 0.66, "400 K": 0.719, "500 K": 0.752, "600 K": 0.771}}, "dielectric_response": {"method": "Perturbation theory in r²SCAN+rVV10 by our DFT code, on a shifted 2×2×2 mesh, with the ions' part from the harmonic modes at Γ. One soft mode can dominate that part in a cell.", "known_error": "These weren't themselves checked against measurements. In 356 oxide cells both constants were a median 2% above those of a method in VASP, whose static constant erred by about 25% against measured oxides. That one was 1.6 to 1.8 times too high for five of nine films with much La or Zr, and only 0.4 to 0.6 of the four highest measured constants, those of Nb₂O₅, SrTa₂O₆, LaLuO₃ and a bismuth borate.", "electronic_dielectric_constant": 4.04, "static_dielectric_constant": 17.0, "mean_born_charges_e": {"Ba": 2.84, "Hf": 4.71, "O": -2.4}}, "run_times": ["r²SCAN+rVV10 relaxation, perturbation theory with a field and Allen–Feldman sums in our DFT code (101 atoms): 1,070 s on 16 vCPUs (AMD EPYC)."]}